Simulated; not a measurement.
{"formula": "BaCaMgSbP", "space_group": "Cmc2_1", "property": "electronic permittivity and Born charges", "method": {"name": "HSE06 perturbation theory, with the ions held, on the structure from r²SCAN+rVV10", "program": "dft", "known_error": "In our tests of HSE06 on 19 crystals without moments, the electronic permittivity was typically 2% from the measured one, and at worst 35% too low."}, "notes": ["The indices and the reflectance, at normal incidence, hold well below the gap and above the vibrations, and the polarisability is by Clausius and Mossotti's relation. A single permittivity is a mean over directions, and the single index and the reflectance follow from the mean electronic permittivity. The principal indices are listed lowest first, and the birefringence is their spread.", "Tensors have x along a and y in the plane of a and b, and a Born tensor is that of the atom at its site's listed position, with a row for each direction of the field.", "The structure's stability wasn't tested in HSE06.", "The values leave out spin–orbit coupling.", "The remaining notes are on the crystal's structure and ground state.", "Without spin–orbit coupling, a narrow gap in r²SCAN+rVV10 of a compound of Sb, Te, Hg or Tl can be too wide as well as too narrow."], "caution": "Some of these results are doubtful; see the notes after them.", "values": {"electronic_permittivity": 8.05, "refractive_index": 2.84, "principal_refractive_indices": [2.826, 2.832, 2.853], "birefringence": 0.027, "reflectance_below_the_gap": 0.229, "electronic_polarisability_Å3_per_formula_unit": 25.2, "electronic_permittivity_tensor": [[7.99, 0, 0], [0, 8.02, 0], [0, 0, 8.14]], "born_charges_e": [{"site": "Ba", "mean": 2.55, "tensor": [[2.28, 0, 0], [0, 3.38, 0.4], [0, 0.33, 1.98]]}, {"site": "Ca", "mean": 2.04, "tensor": [[2.24, 0, 0], [0, 1.49, 0.15], [0, 0.05, 2.38]]}, {"site": "Mg", "mean": 1.69, "tensor": [[1.85, 0, 0], [0, 1.44, 0.1], [0, -0.11, 1.79]]}, {"site": "Sb", "mean": -2.96, "tensor": [[-3.0, 0, 0], [0, -2.81, -0.41], [0, -0.06, -3.08]]}, {"site": "P", "mean": -3.31, "tensor": [[-3.37, 0, 0], [0, -3.51, 0.06], [0, 0.02, -3.07]]}]}, "structure": {"cell": {"a": 4.514, "b": 17.364, "c": 7.668}, "sites": [["Ba", "4a", 0, 0.2166, 0], ["Ca", "4a", 0, 0.0333, 0.3654], ["Mg", "4a", 0, 0.4073, 0.1951], ["Sb", "4a", 0, 0.4344, 0.5741], ["P", "4a", 0, 0.1574, 0.6087]], "relaxed_in": "r²SCAN+rVV10", "starting_structure": "a calculated one from the Open Quantum Materials Database"}, "ground_state": {"method": "r²SCAN+rVV10", "program": "dft", "energy_above_hull_meV_per_atom": 21, "magnetic_order": "none"}, "notes_on_the_results": {"notes": ["Where the gap without exact exchange is narrow or closed, as it is here, HSE06's electronic permittivity can be far off."]}, "run_times": {"this_property": ["HSE06 single point (10 atoms, 36 k-points): 23 s on 16 vCPUs (AMD EPYC).", "HSE06 DFPT permittivity and Born charges with their ground state (10 atoms, 36 k-points, 288-point k-mesh for the field's response in a reduced basis, 504-point k-mesh for the sum of the electric susceptibility, 12-point k-mesh for the exact exchange in that response): 48 min on 32 vCPUs (Intel Xeon).", "Together these used 26 vCPU-hours."]}}